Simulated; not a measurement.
{"formula": "CuBe2Cl6", "space_group": "C2/c", "property": "relaxed structure and formation energy", "method": {"name": "r²SCAN+rVV10", "program": "dft", "known_error": "On crystals of molecules or chains in our tests, it missed measured formation enthalpies by 0.07 eV per atom and volumes by 3% on average. Its competing phases and elements may have used any of our builds. Put on one zero, their energies agreed within 0.13 meV per atom in nine of ten, but about one magnetic run in fifty ended in another state."}, "notes": ["The hull is built from a list of measured and predicted phases of these elements, in the same method. Most of those were relaxed by a learned potential and then loosely by DFT, which in a few left the potential's cell as it was.", "In our tests the cohesive energies of 22 transition metals missed by 0.4 eV per atom on average, and a compound carries its elements' errors in proportion.", "A label such as Cl1 counts that element's sites, in the structure's order.", "The formation energy is relative to fcc Cu, hcp Be and Cl₂ molecules.", "Our list of phases has no other structure of this formula, so none was compared.", "Its gap is called direct or indirect in the zone of the magnetic cell, which is twice as large as the crystal's primitive cell and folds its bands.", "Without a U, the gap in r²SCAN+rVV10 of a compound with moments on an open d shell can be several times too narrow.", "r²SCAN+rVV10 can choose the wrong magnetic order, or give one to a crystal that really has none."], "structure": {"cell": {"a": 11.761, "b": 10.422, "c": 6.653, "beta": 106.17}, "sites": [["Cu", "4e", 0, 0.0464, 0.25], ["Be", "8f", 0.2493, 0.0217, 0.2537], ["Cl", "8f", 0.1194, 0.1119, 0.6885], ["Cl", "8f", 0.1474, 0.1825, 0.2181], ["Cl", "8f", 0.1467, 0.4942, 0.9448]], "relaxed_in": "r²SCAN+rVV10", "before_relaxation": {"source": "a calculated one from the Alexandria database", "space_group": "C2/c", "cell": {"a": 12.173, "b": 11.572, "c": 6.75, "beta": 101.72}, "sites": [["Cu", "4e", 0, 0.0396, 0.25], ["Be", "8f", 0.2404, 0.0184, 0.2386], ["Cl", "8f", 0.1194, 0.1038, 0.6917], ["Cl", "8f", 0.1435, 0.1635, 0.2145], ["Cl", "8f", 0.1609, 0.4963, 0.9744]]}}, "values": {"formation_energy_eV_per_atom": -1.359, "energy_above_hull_meV_per_atom": 48, "cohesive_energy_eV_per_atom": 3.56, "band_gap_eV": 1.24, "gap_is_direct": false, "least_direct_gap_eV": 1.25, "density_g_per_cm3": 2.5, "volume_Å3_per_atom": 21.76, "magnetic_order": "antiferromagnetic", "kind_of_order_is_decided_in_this_method": true, "net_moment_μB_per_formula_unit": 0.0, "dimensions_of_bonding": 1, "is_polar": false, "nearest_neighbours_Å": {"Be–Cl": 2.02, "Cu–Cl": 2.28}, "neighbours": {"Cu": "6 Cl (2 at 2.28, 2 at 2.29 and 2 at 2.94 Å) and 2 Be at 2.94 Å", "Be": "4 Cl (1 at 2.02, 2 at 2.04 and 1 at 2.06 Å) [BeCl₄ tetrahedron, angles 99 to 116°]", "Cl1": "1 Be at 2.02 Å and 2 Cu at 2.28 and 2.94 Å", "Cl2": "1 Be at 2.04 Å and 1 Cu at 2.29 Å", "Cl3": "2 Be at 2.04 and 2.06 Å (110° apart)"}, "shortest_distances_of_other_pairs_Å": {"Be–Be": 3.36, "Cu–Cu": 3.46}, "lowest_mixture_of_other_formulas": [{"formula": "BeCl2", "space_group": "I4_1/acd", "share_of_atoms": 0.667, "formation_energy_eV_per_atom": -1.707, "structure_is_from": "the Materials Project"}, {"formula": "CuCl2", "space_group": "C2/m", "share_of_atoms": 0.333, "formation_energy_eV_per_atom": -0.804, "structure_is_from": "the Materials Project"}], "energy_above_that_mixture_meV_per_atom": 48}, "notes_on_the_results": {"notes": ["DFT reaches this structure both by itself and after a learned potential has taken the relaxation's first steps. No distortion of lower symmetry was looked for, except any that an order of spins or orbitals brings, so the crystal may be unstable against one.", "Through its 6 Cl, Cu shares edges with 2 Cu and 2 Be, and corners with 2 Be. Through its 4 Cl, Be shares an edge with 1 Cu, and corners with 1 Cu and 2 Be (Be–Cl–Be 110°).", "The strongest bonds, judged by their lengths, form chains, and the shortest contact between those is Cl–Cl at 3.40 Å."]}, "run_times": {"relaxation_and_ground_state": ["The learned potential PET-MAD, first guess at the structure, which DFT may not use (18 atoms): 20 s on 4 vCPUs (AMD EPYC).", "r²SCAN+rVV10 single point, 22 runs (spin-polarised): from 8 s (18 atoms, 36 k-points, light settings) to 29 s (36 atoms, 24 k-points, light settings) on 16 vCPUs (Intel Xeon), summing to 6.5 min.", "r²SCAN+rVV10 single point (18 atoms, 36 k-points, light settings): 15 s on 4 vCPUs (Intel Xeon).", "r²SCAN+rVV10 relaxation, 5 runs (spin-polarised): from 8 s (18 atoms, 30 k-points, 2 steps) to 2.3 min (36 atoms, 48 k-points, 5 steps) on 16 vCPUs (Intel Xeon), summing to 3.7 min.", "r²SCAN+rVV10 single point with band energies, 2 runs (36 atoms, 48 k-points, spin-polarised): 70 s (bands at 43 k-points) and 1.9 min (bands at 63 k-points) on 16 vCPUs (Intel Xeon).", "Together these used 3.6 vCPU-hours."]}}